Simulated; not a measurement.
{"formula": "C19H15FeNO3", "space_group": "P-1", "property": "effective masses", "method": {"name": "r²SCAN+rVV10 without spin–orbit coupling or phonons, as the bare bands' conductivity masses, averaged over each edge's carriers at 300 K", "program": "The DFT code and BoltzTraP2 26.3.1"}, "notes": ["A carrier's mass is the harmonic mean over directions.", "The distance to the next band is the least at one k-point, among the states within 0.1 eV of the edge.", "A density-of-states mass gives the effective density of states at 300 K, and can lie under the conductivity mass where a band isn't parabolic.", "Values are capped at 50 mₑ. A heavier mass is only rough, and the interpolation's noise can make it far too light.", "Coordinates of k are in the reciprocal axes of the conventional cell."], "caution": "Some of these results are doubtful; see the notes after them.", "values": {"electron_mass_mₑ": 33, "electron_masses_by_direction_mₑ": {"at 7° from c": 20, "at 8° from the normal to the bc plane": 30, "at 4° from the normal to the ac plane": "over 50"}, "electron_density_of_states_mass_mₑ": 12, "effective_density_of_conduction_states_at_300_K_per_cm3": 1.1e+21, "conduction_bottom_at": "near k = (0.37, 0.42, 0.5)", "distance_to_the_next_conduction_band_eV": 0.08, "hole_mass_mₑ": "over 50", "hole_masses_by_direction_mₑ": {"at 21° from the normal to the ac plane": "over 50", "at 17° from [1−1−1]": "over 50", "at 16° from a": "over 50"}, "hole_density_of_states_mass_mₑ": 25, "effective_density_of_valence_states_at_300_K_per_cm3": 3.1e+21, "valence_top_at": "zone-boundary point k = (0.5, 0, 0)", "distance_to_the_next_valence_band_eV": 0.0}, "structure": {"cell": {"a": 5.777, "b": 10.577, "c": 12.338, "alpha": 77.98, "beta": 81.91, "gamma": 83.93}, "sites": [["N", "2i", 0.0619, 0.1259, 0.0469], ["H", "2i", 0.0342, 0.2922, 0.8151], ["H", "2i", 0.045, 0.7666, 0.5397], ["H", "2i", 0.0625, 0.4305, 0.6025], ["H", "2i", 0.0993, 0.551, 0.9091], ["H", "2i", 0.1448, 0.6856, 0.6987], ["H", "2i", 0.2142, 0.937, 0.7617], ["H", "2i", 0.3247, 0.0414, 0.5738], ["H", "2i", 0.3165, 0.828, 0.4182], ["H", "2i", 0.3582, 0.4334, 0.0083], ["H", "2i", 0.3751, 0.4702, 0.4366], ["H", "2i", 0.3288, 0.4498, 0.7483], ["H", "2i", 0.4143, 0.698, 0.0972], ["H", "2i", 0.3956, 0.1261, 0.7481], ["H", "2i", 0.4004, 0.7093, 0.8308], ["H", "2i", 0.4917, 0.02, 0.0798], ["Fe", "2i", 0.236, 0.4702, 0.2301], ["C", "2i", 0.0183, 0.3276, 0.2469], ["C", "2i", 0.0266, 0.9383, 0.3397], ["C", "2i", 0.0368, 0.9806, 0.7582], ["C", "2i", 0.0418, 0.3971, 0.1347], ["C", "2i", 0.0956, 0.5852, 0.3399], ["C", "2i", 0.1094, 0.6578, 0.2281], ["C", "2i", 0.1248, 0.1825, 0.4731], ["C", "2i", 0.1315, 0.0448, 0.1498], ["C", "2i", 0.1539, 0.0942, 0.5667], ["C", "2i", 0.2493, 0.2754, 0.2731], ["C", "2i", 0.2614, 0.8882, 0.3423], ["C", "2i", 0.284, 0.3891, 0.091], ["C", "2i", 0.3167, 0.208, 0.3818], ["C", "2i", 0.3276, 0.5343, 0.3613], ["C", "2i", 0.349, 0.6518, 0.1807], ["C", "2i", 0.3635, 0.9959, 0.1518], ["C", "2i", 0.4127, 0.3146, 0.1758], ["C", "2i", 0.4257, 0.916, 0.2494], ["C", "2i", 0.4843, 0.5755, 0.2629], ["O", "2i", 0.1475, 0.8409, 0.9575], ["O", "2i", 0.2155, 0.1562, 0.9688], ["O", "2i", 0.4755, 0.8256, 0.606]], "relaxed_in": "r²SCAN+rVV10", "starting_structure": "a measured one from the Crystallography Open Database"}, "ground_state": {"method": "r²SCAN+rVV10", "program": "dft", "energy_above_hull_meV_per_atom": 317, "magnetic_order": "none"}, "notes_on_the_results": {"notes": ["Electrons, whose edge lies at a point near k = (0.37, 0.42, 0.5): 19.6 mₑ at 7° from c, 29.5 at 8° from the normal to the bc plane and 200 at 4° from the normal to the ac plane, with a harmonic mean of 33.4. Their density-of-states mass, with all bands and valleys, is 12.2 mₑ. At the edge's own wavevector, the next band lies 0.18 eV higher. Among the states within 0.1 eV of the edge, that vertical distance falls to about 0.08 eV.", "Holes, whose edge lies at the zone-boundary point k = (0.5, 0, 0): 98 mₑ at 21° from the normal to the ac plane, 270 at 17° from [1−1−1] and 1000 at 16° from a, with a harmonic mean of 200. Their density-of-states mass, with all bands and valleys, is 25.0 mₑ. At the edge's own wavevector, the next band lies 0.02 eV lower. Among the states within 0.1 eV of the edge, that vertical distance falls to zero.", "HSE06 puts the conduction bottom near k = (0.33, 0.5, 0.5), so the electrons' masses may differ from these.", "HSE06 puts the valence top at zone-boundary point k = (0, 0, 0.5), so the holes' masses may differ from these.", "The gap of these bands, 1.27 eV, is well under HSE06's with spin–orbit coupling, 2.62, so their edges may be other states than the real ones, or have other shapes.", "The interpolation failed our checks on a uniform k-mesh of 80 points, so these masses are from one of 216, with any finer points near the band edges.", "The remaining notes are on the crystal's structure and ground state.", "Its volume ends 6% smaller than in the measured structure from which it began. The calculation leaves out thermal and zero-point expansion.", "In our tests on crystals of molecules, so narrow a gap in r²SCAN+rVV10 was typically 40 to 50% narrower than HSE06's."], "on_the_method": {"known_error": "We have no test on crystals of molecules or on bands as narrow as its electrons' and holes', whose masses depend strongly on the functional, and whose real carriers often hop as small polarons."}}, "run_times": {"this_property": ["r²SCAN+rVV10 single point with band energies, 10 runs (78 atoms, 16 k-points): from 7 s (bands at 1 k-point) to 3.1 min (bands at 320 k-points) on 16 vCPUs, summing to 10 min.", "BoltzTraP2, band interpolation and Boltzmann transport, 2 runs (78 atoms, 8 bands): 3 s (63 irreducible k-points) and 4 s (440 irreducible k-points) on 4 vCPUs (AMD EPYC).", "Together these used 2.8 vCPU-hours."]}}